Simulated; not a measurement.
{"formula": "HoY4N5", "space_group": "I4/mmm", "property": "band gap", "method": {"name": "HSE06, without phonons or spin–orbit coupling", "program": "our DFT code", "known_error": "In our tests on six semiconductors with 4f electrons in the core, HSE06's gap was narrower than the measured one, mostly an edge of absorption, by 0.35 eV on average and by up to 0.6."}, "notes": ["HSE06's band edges were sought on its k-mesh, at points where the ground state's bands lie at or near their edges, and where its own levels pointed to a narrower gap. So a place that symmetry doesn't fix is usually taken from those bands, and is only rough.", "Real 4f levels can lie within the gap, and absorb light below it.", "Coordinates of k are in the reciprocal axes of the conventional cell.", "The remaining notes are on the crystal's structure and ground state.", "Ho is calculated as trivalent, with its 4f electrons held in the core, so their moment and levels are left out. Its PAW file is pslibrary's, regenerated with an added f projector that was set by agreement with VASP."], "structure": {"cell": {"a": 3.456, "c": 24.436}, "sites": [["Ho", "2a", 0, 0, 0], ["Y", "4e", 0, 0, 0.1999], ["Y", "4e", 0, 0, 0.4004], ["N", "2b", 0, 0, 0.5], ["N", "4e", 0, 0, 0.0994], ["N", "4e", 0, 0, 0.3001]], "relaxed_in": "r²SCAN", "starting_structure": "a calculated one from the Alexandria database"}, "values": {"band_gap_eV": 1.06, "gap_type": "indirect", "valence_top_at": "Γ", "conduction_bottom_at": "zone-boundary point k = (0, 0, 1)", "least_direct_gap_eV": 1.17, "least_direct_gap_at": "near k = (0, 0, 0.5)"}, "ground_state": {"method": "r²SCAN", "program": "our DFT code", "energy_above_hull_meV_per_atom": 1, "band_gap_eV": 0.55, "magnetic_order_without_4f_moments": "none"}, "notes_on_the_results": {"notes": ["At their nearest, the two edges' k-points lie 0.26 Å⁻¹ apart."]}, "run_times": {"this_property": ["Our DFT code, HSE06 single point with band energies (10 atoms, 144 k-points, bands at 2 k-points): 34 min on 16 vCPUs (Intel Xeon)."]}}